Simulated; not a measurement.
{"formula": "PbVO3", "space_group": "P4mm", "property": "relaxed structure and formation energy", "method": {"name": "r²SCAN+U (U = 1 eV on V)", "program": "dft", "known_error": "On oxides and halides with a U in our tests, it missed measured formation enthalpies by 0.03 eV per atom and volumes by 1% on average. Its competing phases and elements may have used one too. Put on one zero, their energies agreed within 0.13 meV per atom in nine of ten, but about one magnetic run in fifty ended in another state."}, "notes": ["A learned potential took the relaxation's first steps, and DFT finished it. No distortion of lower symmetry was looked for, except any that an order of spins or orbitals brings, so the crystal may be unstable against one.", "The values with spin–orbit coupling rest on a further run, with no atom moved and the spins started along c. All the others leave it out. In our tests on four compounds of Pb, formation energies lay 0.12 eV per atom below measured enthalpies on average without the coupling, and 0.03 below with it.", "The hull is built from a list of measured and predicted phases of these elements, in the same method. Most of those were relaxed by a learned potential and then loosely by DFT, which in a few left the potential's cell as it was.", "The energies of the metals with a U, and of O₂, F₂ and Cl₂, each have a shift that is fitted to measured formation enthalpies.", "A label such as O1 counts that element's sites, in the structure's order.", "The measured crystal that matches it was made under high pressure, and may be only metastable at normal pressure.", "The formation energy is relative to fcc Pb, V's fitted energy and O₂'s fitted energy.", "Its gap is called direct or indirect in the zone of the magnetic cell, which is twice as large as the crystal's primitive cell and folds its bands.", "In our tests on six oxides and oxyhalides of Ti or V with one d electron, the gap in r²SCAN with a U was 0.1 to 0.7 eV too narrow in three, but about 0.8 too wide in the three whose measured gaps are only 0.1 to 0.2 eV.", "r²SCAN+U can choose the wrong magnetic order, or give one to a crystal that really has none.", "A U can give moments to a compound with one d electron that really has none, as it does the metal SrVO₃, and VO₂, whose ions really pair."], "caution": "Some of these results are doubtful; see the notes after them.", "values": {"formation_energy_eV_per_atom": -2.064, "energy_above_hull_meV_per_atom": 15, "band_gap_eV": 1.7, "gap_is_direct": false, "least_direct_gap_eV": 1.86, "density_g_per_cm3": 7.42, "volume_Å3_per_atom": 13.7, "magnetic_order": "antiferromagnetic", "kind_of_order_is_decided_in_this_method": true, "net_moment_μB_per_formula_unit": 0.0, "formation_energy_with_spin_orbit_eV_per_atom": -2.006, "band_gap_with_spin_orbit_eV": 1.63, "dimensions_of_bonding": 3, "is_polar": true, "nearest_neighbours_Å": {"V–O": 1.65, "Pb–O": 2.39}, "neighbours": {"Pb": "8 O (4 at 2.39 and 4 at 2.88 Å)", "V": "5 O (1 at 1.65 and 4 at 1.99 Å) [VO₅ square pyramid]", "O1": "1 V at 1.65 Å and 4 Pb at 2.88 Å", "O2": "2 V at 1.99 Å (145° apart) and 2 Pb at 2.39 Å"}, "shortest_distances_of_other_pairs_Å": {"Pb–V": 3.38, "Pb–Pb": 3.79, "V–V": 3.79}, "lowest_mixture_of_other_formulas": [{"formula": "Pb4V2O9", "space_group": "Pnma", "share_of_atoms": 0.75, "formation_energy_eV_per_atom": -1.933, "structure_is_from": "the Materials Project"}, {"formula": "V2O3", "space_group": "C2/c", "share_of_atoms": 0.25, "formation_energy_eV_per_atom": -2.517, "structure_is_from": "the Materials Project"}], "energy_above_that_mixture_meV_per_atom": 15}, "measured": ["Measured at 293 K: a = 3.800 Å and c = 4.670 Å (Shpanchenko et al., Chemistry of Materials, 2004; COD 4000425). That crystal was made under high pressure. The relaxed volume is 1.6% larger. In the measured cell, the relaxed fractional coordinates put every atom within 0.04 Å of its measured place.", "The measured highest Raman-active phonon that isn't an LO mode is 874 cm⁻¹, at room temperature, by polarised Raman spectroscopy, on a single crystal (Bouvier et al., Journal of Physics and Chemistry of Solids, 2022).", "Measured: volume 13.53 Å³/atom (300 K, diffraction)."], "structure": {"cell": {"a": 3.79, "c": 4.771}, "sites": [["Pb", "1a", 0, 0, 0], ["V", "1b", 0.5, 0.5, 0.4317], ["O", "1b", 0.5, 0.5, 0.7766], ["O", "2c", 0.5, 0, 0.3068]], "relaxed_in": "r²SCAN+U (U = 1 eV on V)", "before_relaxation": {"source": "a measured one from the Crystallography Open Database", "space_group": "P4mm", "cell": {"a": 3.8, "c": 4.67}, "sites": [["Pb", "1a", 0, 0, 0], ["V", "1b", 0.5, 0.5, 0.4292], ["O", "1b", 0.5, 0.5, 0.7872], ["O", "2c", 0.5, 0, 0.3098]]}}, "notes_on_the_results": {"notes": ["Through its 8 O, Pb shares faces with 4 Pb, edges with 4 V, and corners with 4 Pb and 4 V. Through its 5 O, V shares edges with 4 Pb, and corners with 4 Pb and 4 V (V–O–V 145°).", "The strongest bonds, judged by their lengths, form layers, but the longer bonds between those, of which the shortest is Pb–O at 2.88 Å, add up to enough for the network to count as three-dimensional. They wouldn't if all were about 0.1 Å longer, so calling it three-dimensional says little about how firmly the layers hold.", "Another structure of this formula, one from the Materials Project in space group Pm-3m, lies 74 meV per atom above the crystal.", "The relaxed crystal is itself among the listed phases, and the Materials Project or the COD lists a sample in its space group.", "Occupations of the d shells' natural orbitals, out of 1 for each spin, with U = 1 eV on V: V, majority 0.99, 0.35, 0.27 × 2, 0.25 and minority 0.30, 0.24, 0.22 × 2, 0.10.", "The electrons with a U may settle in several states, and this is the lowest that a search found in this cell."]}, "run_times": {"relaxation_and_ground_state": ["r²SCAN+U single point, 11 runs: from 4 s (5 atoms, 256 k-points, light settings) to 16 s (5 atoms, 576 k-points, spin-polarised) on 4 vCPUs, summing to 82 s.", "r²SCAN+U single point (10 atoms, 128 k-points, spin-polarised, light settings): 4 s on 16 vCPUs (Intel Xeon).", "r²SCAN+U search for the lowest filling of the orbitals, 2 runs (spin-polarised, light settings): 3 s (10 atoms, 16 k-points) and 4 s (5 atoms, 32 k-points) on 4 vCPUs.", "r²SCAN+U relaxation, 2 runs (5 atoms, spin-polarised): 5 s (588 k-points, 2 steps) and 13 s (256 k-points, 8 steps) on 16 vCPUs (AMD EPYC).", "r²SCAN+U relaxation, 2 runs (spin-polarised): 18 s (10 atoms, 288 k-points, 6 steps) and 32 s (5 atoms, 576 k-points, 2 steps) on 4 vCPUs (AMD EPYC).", "r²SCAN+U single point with band energies, 2 runs (10 atoms, spin-polarised): 7 s (75 k-points, bands at 12 k-points) and 27 s (288 k-points, bands at 61 k-points) on 4 vCPUs (Intel Xeon 6975P-C).", "r²SCAN+U single point with band energies (10 atoms, 288 k-points, bands at 22 k-points, spin-polarised): 9 s on 16 vCPUs (Intel Xeon).", "r²SCAN+U+SOC single point with band energies (10 atoms, 75 k-points, bands at 12 k-points): 29 s on 4 vCPUs (AMD EPYC 9R45).", "Together these used 22 vCPU-minutes."]}}